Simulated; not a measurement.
{"formula": "CaScOsO6", "space_group": "P-31c", "property": "orbital make-up of the electronic states", "method": {"name": "r²SCAN, with Löwdin's projections of the states", "program": "our DFT code", "known_error": "In our tests on 61 crystals, our DFT code and VASP agreed within 0.05 eV on a centre and 1 point on a share nine times in ten, but another choice of orbitals often changes a share by 10 to 60% of itself, and typically moves a centre by 0.1 eV, or by 0.3 for an early metal's d and 0.7 for a metal's p."}, "notes": ["Our DFT code projects the states on free atoms' orbitals, made orthogonal by Löwdin's method, and our own script averages over energy, so counts and shares are approximate.", "A shell's centre is the mean energy of the middle 80% of its filled states, over all its element's atoms, and its marks are the means around their 10% and 90% points. Its count includes its share of the bonds, so a formally empty shell has one too.", "What a shell has below the lowest energy that is counted, as in the 2s bands of N, O and F, is left out, so its count can be short.", "Energies are from the Fermi level, and states are counted down to −12 eV. A shell may have gaps between its marks, so its centre is a mean and needn't be a level. Weight in a distant band can pull a mark far out, and the centre too.", "Densities of states are of both spins, and are converged to about 5%, except beside narrow peaks and in dips. Those at the Fermi level are averaged over about 0.1 eV, so beside a steep edge they take in its tail.", "The rest of the states lies in shells that aren't named, such as most elements' outer s, or in no orbital, as between the atoms. Most metals' empty p shells aren't projected on, so their neighbours' counts and shares take in part of that weight.", "The empty d shell of Ca is projected on for the shares, and not for the counts.", "The d shells of Ca and Sc are wide enough to take in part of the neighbours' states, so their weight in the filled states and at the Fermi level can be too high.", "These states are calculated without spin–orbit coupling, which would split Os 5d.", "The remaining notes are on the crystal's structure and ground state.", "Without a U, r²SCAN can turn an insulating oxide or halide with moments into a metal.", "The magnetic orders were compared without spin–orbit coupling, which is strong on Os, and can change which is lowest.", "r²SCAN can give a metal moments that are too large, or that the real one lacks, and can choose the wrong order."], "caution": "The crystal's structure or ground state is in some doubt; see the notes after the results.", "structure": {"cell": {"a": 5.255, "c": 9.815}, "sites": [["Ca", "2b", 0, 0, 0], ["Sc", "2c", "1/3", "2/3", 0.25], ["Os", "2d", "2/3", "1/3", 0.25], ["O", "12i", 0.0298, 0.3783, 0.6423]], "relaxed_in": "r²SCAN", "starting_structure": "a calculated one from the Alexandria database"}, "values": {"filled_shells": {"Sc 3d": {"electrons_per_atom": 1.2, "centre_eV": -4.1, "lower_mark_eV": -6.8, "upper_mark_eV": -2.2}, "Os 5d": {"electrons_per_atom": 4.8, "centre_eV": -6.49, "lower_mark_eV": -7.1, "upper_mark_eV": -2.4}, "O 2p": {"electrons_per_atom": 4.9, "centre_eV": -3.68, "lower_mark_eV": -6.7, "upper_mark_eV": -2.0}}, "states_at_the_fermi_level_per_eV_per_atom": 0.33, "mean_states_per_eV_per_atom_in_ranges_from_the_fermi_level": {"−1.5 to 0 eV": 0.074, "−0.3 to 0 eV": 0.37, "0 to 0.3 eV": 0.45, "0 to 1.5 eV": 0.37}, "shares_at_the_fermi_level_percent": {"O 2p": 46, "Os 5d": 46, "Sc 3d": 3, "Ca 3d": 3, "the rest": 3}, "states_at_the_fermi_level_per_eV_per_atom_of_its_element": {"Ca 3d": 0.074, "Sc 3d": 0.079, "Os 5d": 1.34, "O 2p": 0.22}}, "ground_state": {"method": "r²SCAN", "program": "our DFT code", "energy_above_hull_meV_per_atom": 42, "magnetic_order": "ferromagnetic"}, "notes_on_the_results": {"notes": ["Within 1.5 eV of the Fermi level the density of states, per eV and atom and averaged over about 0.1 eV, is highest (0.57) at +0.80 eV. It stays above half of that from −0.23 to +1.08 eV. Unaveraged, it is under 0.002, as in a gap or a very light band, from about −1.71 to −0.36 eV.", "The remaining notes are on the crystal's structure and ground state.", "The Os ions lie on a symmetry axis and, by a rough count from the net moment, may have their d level partly filled. Uniform strains that split it led to no clearly lower state, but no run started from a Jahn–Teller distortion that alternates from ion to ion. So r²SCAN could have missed a gap that needs such a distortion, or an order of the orbitals or charges."]}, "run_times": {"this_property": ["Our DFT code, r²SCAN single point with density of states, 2 runs (18 atoms, 256 k-points, 1,575-point k-mesh for the density of states, spin-polarised): 63 to 70 s each on 16 vCPUs (Intel Xeon).", "Of these, the runs added for the analysis of the shells (methods run: r²SCAN) used 19 vCPU-minutes.", "Of these, the runs added for the analysis of the Fermi level (methods run: r²SCAN) used 17 vCPU-minutes.", "A calculation may also rest on runs that weren't added for it."]}}